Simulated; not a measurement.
{"formula": "ScTiFeCo", "space_group": "F-43m", "property": "orbital make-up of the electronic states", "method": {"name": "r²SCAN, with Löwdin's projections of the states", "program": "our DFT code", "known_error": "In our tests on 61 crystals, our DFT code and VASP agreed within 0.05 eV on a centre and 1 point on a share nine times in ten, but another choice of orbitals often changes a share by 10 to 60% of itself, and typically moves a centre by 0.1 eV, or by 0.3 for an early metal's d and 0.7 for a metal's p."}, "notes": ["Our DFT code projects the states on free atoms' orbitals, made orthogonal by Löwdin's method, and our own script averages over energy, so counts and shares are approximate.", "A shell's centre is the mean energy of the middle 80% of its filled states, over all its element's atoms, and its marks are the means around their 10% and 90% points. Its count includes its share of the bonds, so a formally empty shell has one too.", "Energies are from the Fermi level, and states are counted down to −12 eV, or −17 for Sc 3d and Ti 3d. A shell may have gaps between its marks, so its centre is a mean and needn't be a level. Weight in a distant band can pull a mark far out, and the centre too.", "Densities of states are of both spins, and are converged to about 5%, except beside narrow peaks and in dips. Those at the Fermi level are averaged over about 0.1 eV, so beside a steep edge they take in its tail.", "The rest of the states lies in shells that aren't named, such as most elements' outer s, or in no orbital, as between the atoms. Most metals' empty p shells aren't projected on, so their neighbours' counts and shares take in part of that weight.", "The d shell of Sc is wide enough to take in part of the neighbours' states, so its weight in the filled states and at the Fermi level can be too high.", "The remaining notes are on the crystal's structure and ground state.", "r²SCAN puts the magnetic metals Cr, Fe and Co too low in energy beside many of their compounds, so one that has been made can seem unstable, most of all where that element is among its competing phases.", "r²SCAN can give a metal moments that are too large, or that the real one lacks, and can choose the wrong order."], "caution": "The crystal's structure or ground state is in some doubt; see the notes after the results.", "structure": {"cell": {"a": 6.08}, "sites": [["Sc", "4a", 0, 0, 0], ["Ti", "4b", 0.5, 0.5, 0.5], ["Fe", "4c", 0.25, 0.25, 0.25], ["Co", "4d", 0.75, 0.75, 0.75]], "relaxed_in": "r²SCAN", "starting_structure": "a calculated one from the Alexandria database"}, "values": {"filled_shells": {"Sc 3d": {"electrons_per_atom": 2.1, "centre_eV": -2.0, "lower_mark_eV": -3.6, "upper_mark_eV": -0.7}, "Ti 3d": {"electrons_per_atom": 2.9, "centre_eV": -1.82, "lower_mark_eV": -3.4, "upper_mark_eV": -0.7}, "Fe 3d": {"electrons_per_atom": 7.0, "centre_eV": -1.43, "lower_mark_eV": -2.8, "upper_mark_eV": -0.6}, "Co 3d": {"electrons_per_atom": 7.9, "centre_eV": -2.02, "lower_mark_eV": -3.2, "upper_mark_eV": -0.9}}, "states_at_the_fermi_level_per_eV_per_atom": 0.27, "mean_states_per_eV_per_atom_in_ranges_from_the_fermi_level": {"−1.5 to 0 eV": 1.56, "−0.3 to 0 eV": 0.28, "0 to 0.3 eV": 0.33, "0 to 1.5 eV": 0.75}, "shares_at_the_fermi_level_percent": {"Fe 3d": 26, "Ti 3d": 21, "Sc 3d": 12, "Co 3d": 10, "the rest": 30}, "states_at_the_fermi_level_per_eV_per_atom_of_its_element": {"Sc 3d": 0.14, "Ti 3d": 0.24, "Fe 3d": 0.28, "Co 3d": 0.11}}, "ground_state": {"method": "r²SCAN", "program": "our DFT code", "energy_above_hull_meV_per_atom": 115, "magnetic_order": "antiferromagnetic"}, "notes_on_the_results": {"notes": ["Within 1.5 eV of the Fermi level the density of states, per eV and atom and averaged over about 0.1 eV, is highest (2.47) at −1.20 eV. It stays above half of that from −2.58 to −0.48 eV, which reaches beyond those 1.5 eV. Within 1.5 eV of the Fermi level it is lowest (0.27) at −0.15 eV.", "The remaining notes are on the crystal's structure and ground state.", "In its magnetic order, a distortion strains the crystal by up to 1.0%, which is averaged out in the structure that is given."]}, "run_times": {"this_property": ["Our DFT code, r²SCAN single point with density of states (8 atoms, 384 k-points, 2,475-point k-mesh for the density of states, spin-polarised): 76 s on 16 vCPUs (Intel Xeon)."]}}